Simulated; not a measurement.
{"formula": "Hf3Te4S2", "space_group": "P3m1", "property": "relaxed structure and formation energy", "method": {"name": "r²SCAN+rVV10", "program": "dft", "known_error": "On layered crystals in our tests, it missed measured formation enthalpies by 0.08 eV per atom and volumes by 1.9% on average. Its competing phases and elements may have used any of our builds. Put on one zero, their energies agreed within 0.13 meV per atom in nine of ten, but about one magnetic run in fifty ended in another state."}, "notes": ["The values with spin–orbit coupling rest on a further run, with no atom moved. All the others leave it out.", "The hull is built from a list of measured and predicted phases of these elements, in the same method. Most of those were relaxed by a learned potential and then loosely by DFT, which in a few left the potential's cell as it was.", "In our tests the cohesive energies of 22 transition metals missed by 0.4 eV per atom on average, and a compound carries its elements' errors in proportion.", "The states at the Fermi level are averaged over about 0.1 eV.", "A label such as Hf1 counts that element's sites, in the structure's order.", "The formation energy is relative to hcp Hf, trigonal Te and orthorhombic S₈.", "Our list of phases has no other structure of this formula, so none was compared."], "caution": "Some of these results are doubtful; see the notes after them.", "structure": {"cell": {"a": 3.85, "c": 19.556}, "sites": [["Hf", "1a", 0, 0, 0], ["Hf", "1a", 0, 0, 0.3198], ["Hf", "1a", 0, 0, 0.6764], ["Te", "1b", "1/3", "2/3", 0.2277], ["Te", "1b", "1/3", "2/3", 0.5818], ["Te", "1b", "1/3", "2/3", 0.9054], ["Te", "1c", "2/3", "1/3", 0.4117], ["S", "1c", "2/3", "1/3", 0.0646], ["S", "1c", "2/3", "1/3", 0.741]], "relaxed_in": "r²SCAN+rVV10", "before_relaxation": {"source": "a calculated one, made by putting other elements into a structure from the Materials Project or the Crystallography Open Database and relaxing it with the learned potential PET-OMat", "space_group": "P3m1", "cell": {"a": 3.868, "c": 21.558}, "sites": [["Hf", "1a", 0, 0, 0], ["Hf", "1a", 0, 0, 0.3162], ["Hf", "1a", 0, 0, 0.6572], ["Te", "1b", "1/3", "2/3", 0.2317], ["Te", "1b", "1/3", "2/3", 0.5702], ["Te", "1b", "1/3", "2/3", 0.9133], ["Te", "1c", "2/3", "1/3", 0.4006], ["S", "1c", "2/3", "1/3", 0.0583], ["S", "1c", "2/3", "1/3", 0.7152]]}}, "values": {"formation_energy_eV_per_atom": -1.233, "energy_above_hull_meV_per_atom": 23, "cohesive_energy_eV_per_atom": 5.26, "band_gap_eV": 0.0, "states_at_fermi_level_per_eV_per_atom": 0.11, "unenhanced_sommerfeld_coefficient_mJ_per_K2_per_mol_of_atoms": 0.27, "density_g_per_cm3": 7.34, "volume_Å3_per_atom": 27.89, "magnetic_order": "none", "formation_energy_with_spin_orbit_eV_per_atom": -1.229, "band_gap_with_spin_orbit_eV": 0.0, "states_at_fermi_level_with_spin_orbit_per_eV_per_atom": 0.13, "dimensions_of_bonding": 2, "is_polar": true, "nearest_neighbours_Å": {"Hf–S": 2.56, "Hf–Te": 2.86}, "neighbours": {"Hf1 and Hf3": "3 S at 2.56 Å and 3 Te at 2.89 Å [HfS₃Te₃ octahedron, angles 83 to 98°]", "Hf2": "6 Te at 2.86 Å [HfTe₆ octahedron, angles 85 to 95°]", "Te1 and Te4": "3 Hf at 2.86 Å", "Te2 and Te3": "3 Hf at 2.89 Å", "S1 and S2": "3 Hf at 2.56 Å"}, "shortest_distances_of_other_pairs_Å": {"Hf–Hf": 3.85}, "lowest_mixture_of_other_formulas": [{"formula": "HfTe2", "space_group": "P-3m1", "share_of_atoms": 0.667, "formation_energy_eV_per_atom": -0.981, "structure_is_from": "the Materials Project"}, {"formula": "HfS2", "space_group": "P-3m1", "share_of_atoms": 0.333, "formation_energy_eV_per_atom": -1.806, "structure_is_from": "the Materials Project"}], "energy_above_that_mixture_meV_per_atom": 23}, "notes_on_the_results": {"notes": ["DFT reaches this structure both by itself and after a learned potential has taken the relaxation's first steps. No distortion of lower symmetry was looked for, except any that an order of spins or orbitals brings, so the crystal may be unstable against one.", "The crystal's relaxation moved far from the starting structure.", "Through their 3 Te and 3 S, Hf1 and Hf3 each share edges with 6 Hf. Through its 6 Te, Hf2 shares edges with 6 Hf.", "The strongest bonds, judged by their lengths, form layers, and the shortest contact between those is Te–S at 3.89 Å.", "No lower state came from starting with parallel spins.", "It has no gap, as the valence and conduction bands overlap, by at least 0.53 eV.", "With spin–orbit coupling it has no gap, as the valence and conduction bands overlap by at least 0.74 eV. Without it there is none, as they overlap by at least 0.53 eV. The two overlaps come from different k-points, so a change in them needn't all be the coupling's."]}, "run_times": {"relaxation_and_ground_state": ["r²SCAN+rVV10 single point, 5 runs (9 atoms): from 11 s (162 k-points, light settings) to 39 s (162 k-points, spin-polarised, light settings) on 4 vCPUs, summing to 92 s.", "r²SCAN+rVV10 relaxation, 2 runs (9 atoms): 10 s (98 k-points, 6 steps) and 13 s (200 k-points, 7 steps) on 16 vCPUs (AMD EPYC).", "r²SCAN+rVV10 relaxation, 2 runs (9 atoms): 13 s (98 k-points, 2 steps) and 63 s (441 k-points, 4 steps) on 4 vCPUs (Intel Xeon 6975P-C).", "r²SCAN+rVV10 single point with band energies (9 atoms, 200 k-points, bands at 115 k-points): 11 s on 16 vCPUs (AMD EPYC).", "r²SCAN+rVV10 single point with band energies, 2 runs (9 atoms, 200 k-points): 32 s (bands at 21 k-points) and 86 s (bands at 338 k-points) on 4 vCPUs (Intel Xeon 6975P-C).", "r²SCAN+rVV10 single point with density of states (9 atoms, 144 k-points, 1,152-point k-mesh for the density of states): 73 s on 4 vCPUs (Intel Xeon Platinum 8375C).", "r²SCAN+rVV10+SOC single point with density of states (9 atoms, 144 k-points, 1,152-point k-mesh for the density of states): 60 s on 16 vCPUs (Intel Xeon).", "r²SCAN+rVV10+SOC single point with band energies (9 atoms, 144 k-points, bands at 9 k-points): 17 s on 16 vCPUs (Intel Xeon).", "Together these used 54 vCPU-minutes."]}}